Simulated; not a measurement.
{"formula": "Na3Sb", "space_group": "P6_3/mmc", "property": "the band gap in LAK, TASK, mTASK or HLE17, semilocal stand-ins for a hybrid", "method": {"name": "a meta-GGA made for gaps, starting from the crystal as relaxed in r²SCAN+rVV10", "program": "VASP 6.6.1", "settings": {"functional": "HLE17"}, "run_in": "HLE17", "in_general": "Each meta-GGA is self-consistent on the ground state's structure and magnetic order, without spin–orbit coupling. In our tests against measured gaps, mean errors for s–p semiconductors and wide-gap insulators were: TASK +0.1 and −0.5 eV, mTASK +0.4 and +0.5, LAK −0.2 and −2.4, HLE17 −0.3 and −1.7, and r²SCAN −0.6 and −2.5. All were low for oxides with empty d shells, and TASK averaged −0.7 in oxides and fluorides. VASP gives the levels, and our own scripts find the band edges. Any check in GPAW calls Libxc through a wrapper of our own for LAK and HLE17, and makes some of its PAW files afresh.", "caveats": ["HLE17's authors scaled its exchange and correlation empirically, partly to match semiconductors' measured band gaps, and this crystal may have been among those used."]}, "structure": {"cell": {"a": 5.305, "c": 9.436}, "sites": [["Na", "2b", 0, 0, 0.25], ["Na", "4f", "1/3", "2/3", 0.5832], ["Sb", "2c", "1/3", "2/3", 0.25]], "relaxed_in": "r²SCAN+rVV10", "starting_structure": "a measured one from the Crystallography Open Database"}, "values": {"band_gap_in_HLE17_in_eV": 1.04, "excess_of_the_least_direct_gap_over_the_band_gap_in_HLE17_in_eV": 0}, "notes_on_the_results": {"notes": ["Band gap in HLE17, by VASP, on the structure that r²SCAN+rVV10 gave: 1.04 eV, direct, at Γ.", "Band gap in r²SCAN+rVV10 itself, by our DFT code in the ground state: 0.98 eV, direct, at Γ."]}, "run_times": {"this_calculation": ["VASP, HLE17 ground state and band-edge search (8 atoms, 108 k-points): 2.8 min on 16 vCPUs (AMD EPYC)."]}}